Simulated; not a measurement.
{"formula": "Rb2CaCdCl6", "space_group": "Fm-3m", "property": "Bader charges", "method": {"name": "r²SCAN+rVV10, with Bader's analysis of the density", "program": "our DFT code", "known_error": "In our tests on over 100 crystals, our DFT code's and VASP's mean charges of an element differed by 0.01 e in the median, and by about 0.3 e at most, in perchlorates, where our DFT code's match a calculation with all the electrons."}, "notes": ["A Bader charge is not an oxidation state: in a salt it's usually smaller, and in an alloy it also counts how the atoms share the space.", "Our own script averages the atoms' charges, and gives any maximum of the density on a bond between two like atoms of a non-metal or metalloid to those atoms.", "The remaining notes are on the crystal's structure and ground state.", "The gap of a halide in r²SCAN+rVV10 is typically 25 to 35% too narrow, by our tests."], "values": {"mean_charges_e": {"Rb": 0.9, "Ca": 1.58, "Cd": 1.25, "Cl": -0.77}, "mean_basin_volumes_Å3": {"Rb": 30.6, "Ca": 12.4, "Cd": 15.0, "Cl": 33.5}}, "structure": {"cell": {"a": 10.505}, "sites": [["Rb", "8c", 0.25, 0.25, 0.25], ["Ca", "4a", 0, 0, 0], ["Cd", "4b", 0.5, 0.5, 0.5], ["Cl", "24e", 0.2535, 0, 0]], "relaxed_in": "r²SCAN+rVV10", "starting_structure": "a calculated one from the Alexandria database"}, "ground_state": {"method": "r²SCAN+rVV10", "program": "our DFT code", "energy_above_hull_meV_per_atom": 24, "magnetic_order": "none"}, "run_times": {"this_property": ["Our DFT code, r²SCAN+rVV10 single point with Bader charges (10 atoms, 5×5×5 k-mesh): 22 s on 4 vCPUs (Intel Xeon)."]}}